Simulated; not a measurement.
{"series": "insertion in a surface bond, as the site's atoms change (reaction: GeH₂(g) + H* → GeH₃*; crystal: Ge; face: (001)-2×1; cover of the other sites: H)", "what_changes": "the site's atoms", "about": "These values are gathered from the members' own records, and the series may have further members that aren't given here. A pair of members is compared in the methods that have both. The methods disagree on it if two put it in opposite orders, each by more than any stated margin, and it's otherwise too close to tell if one is within that margin. Signs are counted likewise. A percentage is null where the mean size is within the margin. Agreement between methods doesn't show that they're right.", "quantities": [{"quantity": "the adsorption energy, in eV", "methods_and_checks": [{"for": ["at a surface Ge atom"], "about": "Plane-wave PAW DFT on slabs in the DFT code, with no zero-point terms. A learned potential proposed the structures, r²SCAN+rVV10 converged them, and any other method is a single point on those. This sort of step hasn't been checked against measurements. Where 17 of our saddles' energies from the gas were set against experiments, mostly for small molecules on silicon and metals, r²SCAN+rVV10 was off by 0.38 eV on average (70% of their mean size), and too low in 16. On the same structures the error was 0.30 eV (55%) in rev-vdW-DF2, 0.28 eV (51%) in RPBE. RPBE has no dispersion term, so can put a state that dispersion binds, as it does a large adsorbed molecule, far too high. The methods' agreement is therefore also counted without it. A value “on a cluster” is a hybrid's on the slab, corrected to the named method on a cluster that is cut from it, and so isn't independent of that hybrid's."}, {"for": ["at a surface Sn atom next to Ge"], "about": "Plane-wave PAW DFT on slabs in the DFT code, with no zero-point terms. A learned potential proposed the structures, r²SCAN+rVV10 converged them, and any other method is a single point on those. This sort of step hasn't been checked against measurements. Where 17 of our saddles' energies from the gas were set against experiments, mostly for small molecules on silicon and metals, r²SCAN+rVV10 was off by 0.38 eV on average (70% of their mean size), and too low in 16. On the same structures the error was 0.30 eV (55%) in rev-vdW-DF2, 0.28 eV (51%) in RPBE. RPBE has no dispersion term, so can put a state that dispersion binds, as it does a large adsorbed molecule, far too high. The methods' agreement is therefore also counted without it."}], "members": [{"member": "at a surface Ge atom", "r²SCAN+rVV10": -1.07, "CCSD(T) on a cluster": -0.87, "HSE06-D3(BJ)": -1.12, "rev-vdW-DF2": -0.98, "RPBE": -0.43, "ωB97M-V": -0.85}, {"member": "at a surface Sn atom next to Ge", "r²SCAN+rVV10": -1.08, "HSE06-D3(BJ)": -1.13, "rev-vdW-DF2": -0.99, "RPBE": -0.44, "ωB97M-V": -0.86}], "agreement": {"margin": 0.03, "all methods but CCSD(T) on a cluster and RPBE": {"on_each_member's_sign": {"agree": 2, "disagree": 0}, "on_each_pair's_order": {"agree": 0, "disagree": 0, "too_close_to_tell": 1}}, "all methods": {"on_each_member's_sign": {"agree": 2, "disagree": 0}, "on_each_pair's_order": {"agree": 0, "disagree": 0, "too_close_to_tell": 1}}, "HSE06-D3(BJ) against r²SCAN+rVV10": {"on_each_member's_sign": {"agree": 2, "disagree": 0}, "on_each_pair's_order": {"agree": 0, "disagree": 0, "too_close_to_tell": 1}, "mean_difference": -0.05, "mean_absolute_difference_as_percent_of_the_mean_size": 4.7, "mean_absolute_difference_in_changes_between_members_as_percent_of_their_mean_size": null}, "rev-vdW-DF2 against r²SCAN+rVV10": {"on_each_member's_sign": {"agree": 2, "disagree": 0}, "on_each_pair's_order": {"agree": 0, "disagree": 0, "too_close_to_tell": 1}, "mean_difference": 0.09, "mean_absolute_difference_as_percent_of_the_mean_size": 8.4, "mean_absolute_difference_in_changes_between_members_as_percent_of_their_mean_size": null}, "ωB97M-V against r²SCAN+rVV10": {"on_each_member's_sign": {"agree": 2, "disagree": 0}, "on_each_pair's_order": {"agree": 0, "disagree": 0, "too_close_to_tell": 1}, "mean_difference": 0.22, "mean_absolute_difference_as_percent_of_the_mean_size": 20.5, "mean_absolute_difference_in_changes_between_members_as_percent_of_their_mean_size": null}, "RPBE against r²SCAN+rVV10": {"on_each_member's_sign": {"agree": 2, "disagree": 0}, "on_each_pair's_order": {"agree": 0, "disagree": 0, "too_close_to_tell": 1}, "mean_difference": 0.64, "mean_absolute_difference_as_percent_of_the_mean_size": 59.5, "mean_absolute_difference_in_changes_between_members_as_percent_of_their_mean_size": null}}}, {"quantity": "the reaction energy, in eV", "methods_and_checks": [{"for": ["at a surface Ge atom"], "about": "Plane-wave PAW DFT on slabs in the DFT code, with no zero-point terms. A learned potential proposed the structures, r²SCAN+rVV10 converged them, and any other method is a single point on those. This sort of step hasn't been checked against measurements. Where 17 of our saddles' energies from the gas were set against experiments, mostly for small molecules on silicon and metals, r²SCAN+rVV10 was off by 0.38 eV on average (70% of their mean size), and too low in 16. On the same structures the error was 0.30 eV (55%) in rev-vdW-DF2, 0.28 eV (51%) in RPBE. RPBE has no dispersion term, so can put a state that dispersion binds, as it does a large adsorbed molecule, far too high. The methods' agreement is therefore also counted without it. A value “on a cluster” is a hybrid's on the slab, corrected to the named method on a cluster that is cut from it, and so isn't independent of that hybrid's."}, {"for": ["at a surface Sn atom next to Ge"], "about": "Plane-wave PAW DFT on slabs in the DFT code, with no zero-point terms. A learned potential proposed the structures, r²SCAN+rVV10 converged them, and any other method is a single point on those. This sort of step hasn't been checked against measurements. Where 17 of our saddles' energies from the gas were set against experiments, mostly for small molecules on silicon and metals, r²SCAN+rVV10 was off by 0.38 eV on average (70% of their mean size), and too low in 16. On the same structures the error was 0.30 eV (55%) in rev-vdW-DF2, 0.28 eV (51%) in RPBE. RPBE has no dispersion term, so can put a state that dispersion binds, as it does a large adsorbed molecule, far too high. The methods' agreement is therefore also counted without it."}], "members": [{"member": "at a surface Ge atom", "r²SCAN+rVV10": -2.41, "CCSD(T) on a cluster": -2.25, "HSE06-D3(BJ)": -2.44, "rev-vdW-DF2": -2.13, "RPBE": -1.81, "ωB97M-V": -2.15}, {"member": "at a surface Sn atom next to Ge", "r²SCAN+rVV10": -2.51, "HSE06-D3(BJ)": -2.52, "rev-vdW-DF2": -2.23, "RPBE": -1.96, "ωB97M-V": -2.23}], "agreement": {"margin": 0.03, "all methods but CCSD(T) on a cluster and RPBE": {"on_each_member's_sign": {"agree": 2, "disagree": 0}, "on_each_pair's_order": {"agree": 1, "disagree": 0}}, "all methods": {"on_each_member's_sign": {"agree": 2, "disagree": 0}, "on_each_pair's_order": {"agree": 1, "disagree": 0}}, "HSE06-D3(BJ) against r²SCAN+rVV10": {"on_each_member's_sign": {"agree": 2, "disagree": 0}, "on_each_pair's_order": {"agree": 1, "disagree": 0}, "mean_difference": -0.02, "mean_absolute_difference_as_percent_of_the_mean_size": 0.8, "mean_absolute_difference_in_changes_between_members_as_percent_of_their_mean_size": 20.0}, "rev-vdW-DF2 against r²SCAN+rVV10": {"on_each_member's_sign": {"agree": 2, "disagree": 0}, "on_each_pair's_order": {"agree": 1, "disagree": 0}, "mean_difference": 0.28, "mean_absolute_difference_as_percent_of_the_mean_size": 11.4, "mean_absolute_difference_in_changes_between_members_as_percent_of_their_mean_size": 0.0}, "ωB97M-V against r²SCAN+rVV10": {"on_each_member's_sign": {"agree": 2, "disagree": 0}, "on_each_pair's_order": {"agree": 1, "disagree": 0}, "mean_difference": 0.27, "mean_absolute_difference_as_percent_of_the_mean_size": 11.0, "mean_absolute_difference_in_changes_between_members_as_percent_of_their_mean_size": 20.0}, "RPBE against r²SCAN+rVV10": {"on_each_member's_sign": {"agree": 2, "disagree": 0}, "on_each_pair's_order": {"agree": 1, "disagree": 0}, "mean_difference": 0.575, "mean_absolute_difference_as_percent_of_the_mean_size": 23.4, "mean_absolute_difference_in_changes_between_members_as_percent_of_their_mean_size": 50.0}}}]}